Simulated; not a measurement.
{"formula": "V2CAs", "space_group": "P6_3/mmc", "property": "relaxed structure and ground state", "method": {"name": "BLYP", "program": "dft", "in_general": "The crystal is relaxed with density functional theory in a plane-wave PAW code, using BLYP, a GGA functional, with spin. DFT starts from a learned potential's guess (PET-MAD or PET-OMat) where that lies near the starting structure, and from the starting structure too where the guess goes far. A few collinear magnetic orders are tried wherever a moment survives, and the relaxation keeps the starting symmetry unless such an order lowers it. All this is at 0 K, for perfectly ordered crystals, without zero-point energy, spin–orbit coupling, a Hubbard U or long-range dispersion forces."}, "values": {"volume_Å3_per_atom": 12.48, "density_g_per_cm3": 6.28, "formation_energy_eV_per_atom": -0.421, "band_gap_eV": 0.0, "magnetic_order": "none"}, "structure": {"cell": {"a": 3.17, "c": 11.471}, "sites": [["V", "4f", "1/3", "2/3", 0.5901], ["C", "2a", 0, 0, 0], ["As", "2c", "1/3", "2/3", 0.25]], "relaxed_in": "BLYP", "starting_structure": "a calculated one from the Materials Project", "before_relaxation": {"space_group": "P6_3/mmc", "cell": {"a": 3.114, "c": 11.252}, "sites": [["V", "4f", "1/3", "2/3", 0.5919], ["C", "2a", 0, 0, 0], ["As", "2c", "1/3", "2/3", 0.25]]}}, "notes_on_the_results": {"notes": ["Relaxed V₂CAs: space group P6_3/mmc, 8 atoms in the primitive cell, 12.48 Å³ per atom, 6.28 g/cm³", "Neighbours: V has 3 C at 2.10 Å, 3 As at 2.59 Å and 9 V (3 at 2.76 and 6 at 3.17 Å) [VC₃As₃ octahedron, angles 75 to 98°]. C has 6 V at 2.10 Å. As has 6 V at 2.59 Å.", "Formation energy: −0.421 eV per atom, from bcc V (space group Im-3m), graphite (space group P6_3/mmc) and grey As (space group R-3m).", "Magnetism: no moments. No lower state came from starting with parallel or opposed spins.", "Band gap (BLYP): none, so it is a metal. The density of states at the Fermi level, averaged over about 0.1 eV, is 0.72 per eV per atom."]}, "run_times": {"this_calculation": ["BLYP single point, 12 runs: from 5 s (8 atoms, 363 k-points, spin-polarised, light settings) to 24 s (16 atoms, 216 k-points, spin-polarised, light settings) on 4 vCPUs (AMD EPYC), summing to 1.9 min.", "BLYP relaxation (8 atoms, 576 k-points, 6 steps): 13 s on 4 vCPUs (AMD EPYC).", "BLYP single point with band energies (8 atoms, 576 k-points, bands at 204 k-points): 9 s on 4 vCPUs (AMD EPYC).", "Together these used 9.1 vCPU-minutes."]}}